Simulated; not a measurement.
{"formula": "Ca4Ni3C5", "space_group": "C2/m", "property": "dilute substitutional solute", "of": {"solute": "Hf"}, "method": {"name": "r²SCAN supercell, relaxed in a fixed cell and corrected for its strain", "program": "dft", "known_error": "In pure non-magnetic metals, plain r²SCAN missed 22 measured heats of solution by 0.13 eV on average and up to 0.5, 32 changes of volume by 0.6 Å³ and up to 3.8, with transition metals' the worst, and 18 bindings with a vacancy by 0.07 eV and up to 0.2, and all three heats at saturation were 0.3 to 0.7 eV too high; no compound was checked."}, "notes": ["One atom of Hf took the place of one of Ca or Ni or C in a supercell of 60 atoms that repeats every 9.7 Å, and the atoms were relaxed in the fixed cell. Each of seven unlike sites was calculated.", "An element's sites are numbered in the order in which the structure lists them."], "structure": {"cell": {"a": 11.049, "b": 3.744, "c": 9.743, "beta": 112.56}, "sites": [["Ca", "4i", 0.1001, 0, 0.3983], ["Ca", "4i", 0.2555, 0, 0.8368], ["Ni", "2a", 0, 0, 0], ["Ni", "4i", 0.4589, 0, 0.163], ["C", "2b", 0, 0.5, 0], ["C", "4i", 0.3277, 0, 0.3888], ["C", "4i", 0.3983, 0, 0.3095]], "relaxed_in": "r²SCAN", "starting_structure": "a calculated one from the Materials Project"}, "values": {"replaces": "Ca", "site": ["Ca", "4i", 0.2555, 0, 0.8368], "heat_of_solution_from_its_element_eV": 0.55, "chemical_potential_of_the_replaced_atom_for_that_heat_from_its_element_eV": -0.28, "heat_of_solution_at_saturation_eV": 2.35, "change_of_volume_Å3_per_solute_atom": -6.8, "solute_moment_μB": 0.2}, "ground_state": {"method": "r²SCAN", "program": "dft", "energy_above_hull_meV_per_atom": 0, "magnetic_order": "none"}, "notes_on_the_results": {"notes": ["Its heat of solution on Ca2 is 0.55 eV, counted from hcp Hf (space group P6_3/mmc). That is for the growth of the host that favours the solute most, with a chemical potential, counted from the element at 0 K, of −0.28 eV for Ca, in equilibrium with solid CaNiC₂ from our own calculations and solid CaNi₃ from the Materials Project. The heat would be 0.55 eV on Ca1, 1.05 eV on Ni1, 2.21 eV on Ni2, 2.75 eV on C1, 4.17 eV on C3 and 4.36 eV on C2, in the growth that favours each. So those differences needn't be site preferences. The Hf prefers the site of Ca2 to that of Ni1 by 0.71 eV where the host is grown poorest in Ca, the site of Ca2 to that of Ni1 by 0.22 eV where it is poorest in Ni, and the site of Ca2 to that of Ni1 by 0.25 eV where it is poorest in C. At saturation the heat on Ca2 is 2.35 eV, with chemical potentials, counted from the elements at 0 K, of −1.80 eV for Hf and −0.28 eV for Ca, in equilibrium with solid CaNiC₂ from our own calculations, solid HfC from the Materials Project and solid HfNi₃ from the Materials Project. That heat depends on how stable solid CaNiC₂ really is, for which only a predicted structure was used. The higher the heat at saturation, the less dissolves.", "With the Hf on Ca2, relaxing moves the nearest atoms: 5 C by 0.14 to 0.28 Å inwards; 2 Ni by 0.13 Å inwards. The Hf ends 0.20 Å off the site, and as nearest neighbours has 5 C at 2.34 to 2.46 Å and 2 Ni at 2.95 Å. By the cell's stress and the host's bulk modulus, each atom of Hf would shrink the crystal by 6.8 Å³, or 44% of a mean atom's volume. For the fixed cell's strain, 0.01 eV has been taken off its energy there. The Hf has a moment of 0.18 μB. A real solute's may fluctuate or be screened, which this calculation can't show, and its size and heat depend on it. The cell has a net moment of 1.04 μB, along the solute's.", "On Ca1 the Hf would change the volume by −11.8 Å³, has next to no moment, and has 5 C at 2.20 to 2.76 Å and 2 Ni at 2.74 Å. On Ni1 it would change the volume by +19.0 Å³, has a moment of 0.12 μB, and has 2 C at 2.15 Å. On Ni2 it would change the volume by +12.2 Å³, ends 0.59 Å off the site, has next to no moment, and has 2 C at 2.07 to 2.20 Å. On C1 it would change the volume by +12.9 Å³, ends 1.68 Å off the site, has a moment of 0.17 μB, and has 1 C at 2.22 Å and 3 Ni at 2.35 to 2.64 Å.", "No site between the atoms was calculated. Each cell was relaxed again after the Hf had been pushed 0.3 Å off its place, so that no symmetry could hold it. That lowered the cell's energy by 0.17 eV for the lone Hf on Ni2 and 4.33 eV for the lone Hf on C1, and the results above are for those forms. A lower form may still have been missed. Zero-point motion and the entropy of vibrations are left out."]}, "run_times": {"this_property": ["Choice of a supercell: 2 s on 16 vCPUs (Intel Xeon).", "r²SCAN single point, 21 runs: from 11 s (12 atoms, 810 k-points) to 29 min (60 atoms, 162 k-points, spin-polarised) on 16 vCPUs, summing to 1.7 h.", "r²SCAN relaxation in a fixed cell, 29 runs (60 atoms, 3×3×3 k-mesh): from 28 s (7 steps) to 7.2 min (spin-polarised, 10 steps) on 16 vCPUs, summing to 78 min.", "Together these used 48 vCPU-hours.", "Its runs, timed or not, include those on the perfect crystal, but not any shared ones behind its elements' energies and its competing phases."]}}